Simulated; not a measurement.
{"formula": "C9H12O5", "space_group": "P2_1", "property": "effective masses", "method": {"name": "r²SCAN+rVV10 without spin–orbit coupling or phonons, as the bare bands' conductivity masses, averaged over each edge's carriers at 300 K", "program": "The DFT code and BoltzTraP2 26.3.1"}, "notes": ["A carrier's mass is the harmonic mean over directions.", "The distance to the next band is the least at one k-point, among the states within 0.1 eV of the edge.", "Values are capped at 50 mₑ. A heavier mass is only rough, and the interpolation's noise can make it far too light.", "Coordinates of k are in the reciprocal axes of the conventional cell.", "The remaining notes are on the crystal's structure and ground state.", "In a crystal of molecules, the gap in r²SCAN+rVV10 was typically 35 to 45% narrower than by G₀W₀ in our tests."], "values": {"electron_mass_mₑ": 3.0, "electron_masses_by_direction_mₑ": {"along a": 1.8, "along b": 2.2, "normal to the ab plane": "over 50"}, "electron_density_of_states_mass_mₑ": 3.9, "effective_density_of_conduction_states_at_300_K_per_cm3": 1.9e+20, "conduction_bottom_at": "zone-boundary point k = (0.5, 0, −0.5)", "distance_to_the_next_conduction_band_eV": 0.15, "hole_mass_mₑ": 7.5, "hole_masses_by_direction_mₑ": {"along b": 2.5, "at 8° from c": "over 50", "at 8° from the normal to the bc plane": "over 50"}, "hole_density_of_states_mass_mₑ": 14, "effective_density_of_valence_states_at_300_K_per_cm3": 1.3e+21, "valence_top_at": "zone-boundary point k = (0, 0.5, 0)", "distance_to_the_next_valence_band_eV": 0.0}, "structure": {"cell": {"a": 9.828, "b": 4.425, "c": 10.643, "beta": 108.88}, "sites": [["C", "2a", 0.0169, 0, 0.1557], ["C", "2a", 0.1227, 0.1022, 0.2857], ["C", "2a", 0.1685, 0.8475, 0.4916], ["C", "2a", 0.1991, 0.9893, 0.6272], ["C", "2a", 0.2201, 0.6263, 0.978], ["C", "2a", 0.2698, 0.9492, 0.3174], ["C", "2a", 0.3106, 0.8725, 0.4633], ["C", "2a", 0.327, 0.1886, 0.6411], ["C", "2a", 0.3499, 0.8091, 0.985], ["H", "2a", 0.0102, 0.261, 0.8409], ["H", "2a", 0.06, 0.0395, 0.0747], ["H", "2a", 0.1101, 0.1214, 0.6384], ["H", "2a", 0.1324, 0.3485, 0.2831], ["H", "2a", 0.1286, 0.6153, 0.4864], ["H", "2a", 0.2284, 0.8184, 0.7052], ["H", "2a", 0.2624, 0.7405, 0.2606], ["H", "2a", 0.32, 1.0337, 0.9435], ["H", "2a", 0.3495, 0.0923, 0.2953], ["H", "2a", 0.38, 0.6758, 0.4923], ["H", "2a", 0.4058, 0.695, 0.9247], ["H", "2a", 0.4209, 0.8229, 0.0872], ["O", "2a", 0.0684, 0.0299, 0.3927], ["O", "2a", 0.1112, 0.68, 0.8658], ["O", "2a", 0.2116, 0.4446, 0.0607], ["O", "2a", 0.3773, 0.3841, 0.7222], ["O", "2a", 0.385, 0.125, 0.5451]], "relaxed_in": "r²SCAN+rVV10", "starting_structure": "a measured one from the Crystallography Open Database"}, "ground_state": {"method": "r²SCAN+rVV10", "program": "dft", "energy_above_hull_meV_per_atom": 193, "magnetic_order": "none"}, "notes_on_the_results": {"notes": ["Electrons, whose edge lies at the zone-boundary point k = (0.5, 0, −0.5): 1.81 mₑ along a, 2.25 along b and 1800 normal to the ab plane, with a harmonic mean of 3.01. Their density-of-states mass, with all bands and valleys, is 3.90 mₑ. At the edge's own wavevector, the next band lies 0.29 eV higher. Among the states within 0.1 eV of the edge, that vertical distance falls to about 0.15 eV.", "Holes, whose edge lies at the zone-boundary point k = (0, 0.5, 0): 2.51 mₑ along b, 400 at 8° from c and 1300 at 8° from the normal to the bc plane, with a harmonic mean of 7.47. Their density-of-states mass, with all bands and valleys, is 13.6 mₑ. Two bands meet at the edge, to within 5 meV.", "The remaining notes are on the crystal's structure and ground state.", "Its volume ends 8% smaller than in the measured structure from which it began. The calculation leaves out thermal and zero-point expansion."], "on_the_method": {"known_error": "We have no test on crystals of molecules or on bands as narrow as its electrons' and holes', whose masses depend strongly on the functional, and whose real carriers often hop as small polarons."}}, "run_times": {"this_property": ["r²SCAN+rVV10 single point with band energies, 6 runs (52 atoms, 30 k-points): from 9 s (bands at 1 k-point) to 59 s (bands at 320 k-points) on 16 vCPUs, summing to 3.7 min.", "BoltzTraP2, band interpolation and Boltzmann transport (52 atoms, 6 bands, 343 irreducible k-points): 4 s on 4 vCPUs (AMD EPYC).", "Together these used 60 vCPU-minutes."]}}